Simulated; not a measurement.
{"formula": "Gd0.5Y1.5Ti2O7", "space_group": "Fd-3m", "property": "random alloy", "of": {"alloy": "(Gd1-xYx)2Ti2O7", "x": 0.75}, "method": {"name": "r²SCAN on a special quasirandom cell of 88 atoms, at 0 K and without the entropy of mixing; the gap is HSE06's without spin–orbit coupling, from that cell's highest filled level to its lowest empty one", "program": "The DFT code, and icet 4.0 for the arrangement", "known_error": "In our tests on 35 oxides of early transition metals to which it gave over 4 eV, HSE06's gap was always wider than the measured one, mostly an edge of absorption, by 1.0 eV on average."}, "notes": ["The gap is that of one small arrangement, whose outermost levels may lie on a few atoms, so it can differ in a larger cell.", "In our tests two codes' mixing energies differed by up to 1.3 meV per atom, which here would be 0.04 eV in the interaction parameter.", "r²SCAN can choose the wrong magnetic order for an end member, or give one to a crystal that really has none.", "The cell holds only 4 Gd atoms, so it is a rough stand-in for a random alloy.", "The distances are means over each shared site's 8 nearest atoms."], "caution": "Some of these results are doubtful; see the notes after them.", "values": {"band_gap_eV": 4.46, "mixing_energy_meV_per_atom": 0.1, "interaction_parameter_eV_per_shared_site": 0.002, "formation_energy_eV_per_atom": -3.632, "net_spin_moment_μB_per_atom": 0.0, "mean_sizes_of_spin_moments_in_atomic_spheres_μB": {"Gd": 6.83}, "density_g_per_cm3": 5.39, "volume_Å3_per_atom": 11.76, "volume_above_vegards_law_percent": 0.0, "mean_nearest_neighbour_distances_Å": {"Gd–O": 2.43, "Y–O": 2.41}}, "structure": {"origin_choice": 2, "cell": {"a": 10.116}, "sites": [[{"Gd": 0.25, "Y": 0.75}, "16c", 0, 0, 0], ["Ti", "16d", 0.5, 0.5, 0.5], ["O", "8a", 0.125, 0.125, 0.125], ["O", "48f", 0.4209, 0.125, 0.125]], "relaxed_in": "r²SCAN", "starting_structure": "one between the relaxed Gd2Ti2O7 and Y2Ti2O7, both begun in the structure of Gd2Ti2O7, which is a calculated one from the Materials Project"}, "ground_state": {"method": "r²SCAN", "program": "dft", "energy_above_hull_meV_per_atom": 6}, "notes_on_the_results": {"notes": ["By a learned potential, Gd2Ti2O7 would distort in this structure and gain 2 meV per atom. Its energy and volume leave that out, while the alloy's cell was free to distort, so the mixing energy may be too low, and the departure from Vegard's law may be the distortion's.", "Among measured and predicted phases the hull is of Y2Ti2O7 (P2_1) and Gd2Ti2O7 (Fd-3m), and lies 6 meV per atom below the end members in this structure, from which the mixing energy is taken.", "The cell's spins were started in the antiferromagnetic order that was found for Gd2Ti2O7. No other start was tried, so a lower state may exist, and a real alloy's spins may be disordered. The mixing energy is taken from each end member's own lowest state, which for Y2Ti2O7 has no moments.", "The structure is the supercell's average, in Gd2Ti2O7's symmetry, and the atoms lie up to 0.04 Å from its sites. A learned potential took the relaxation's first steps, and DFT finished it.", "The formation energy is relative to ferromagnetic hcp Gd, hcp Y (ferromagnetic in r²SCAN, unlike the real metal; the moments lower that metal by about 40 meV per Y atom), ω-Ti (lower in r²SCAN than its usual form) and O₂ molecules.", "The Y₂Ti₂O₇ on the hull lies 9 meV per atom below a measured form, which is in space group Fd-3m (COD 4030878)."]}, "run_times": {"this_property": ["r²SCAN single point, 4 runs (22 atoms, 4×4×4 k-mesh, spin-polarised): from 10 s to 14 s (both of those: light settings) on 4 vCPUs (AMD EPYC), summing to 47 s.", "r²SCAN single point, 5 runs (spin-polarised): from 10 s (22 atoms, 6×6×6 k-mesh) to 22 s (44 atoms, 32 k-points, light settings) on 16 vCPUs (AMD EPYC), summing to 80 s.", "r²SCAN relaxation (22 atoms, 4×4×4 k-mesh, spin-polarised, 5 steps): 10 s on 16 vCPUs (AMD EPYC).", "r²SCAN single point with band energies, 2 runs (22 atoms, 6×6×6 k-mesh, spin-polarised): 20 s (bands at 8 k-points) and 26 s (bands at 51 k-points) on 16 vCPUs (AMD EPYC).", "The learned potential PET-MAD, first guess at the structure, which DFT may not use (22 atoms): 15 s on 4 vCPUs (Intel Xeon).", "r²SCAN single point, 2 runs (22 atoms): 10 s (4×4×4 k-mesh, spin-polarised) and 12 s (6×6×6 k-mesh) on 4 vCPUs (AMD EPYC).", "r²SCAN single point (88 atoms, 45 k-points, spin-polarised): 4.6 min on 16 vCPUs (AMD EPYC).", "r²SCAN relaxation (22 atoms, 4×4×4 k-mesh, 5 steps): 13 s on 4 vCPUs (AMD EPYC).", "r²SCAN relaxation (88 atoms, 12 k-points, spin-polarised, 7 steps): 3.2 min on 16 vCPUs (AMD EPYC).", "r²SCAN single point with band energies, 2 runs (22 atoms, 4×4×4 k-mesh): 8 s (bands at 5 k-points) and 10 s (bands at 20 k-points) on 4 vCPUs (AMD EPYC).", "r²SCAN single point with band energies, 2 runs (88 atoms, 45 k-points, spin-polarised): 5.1 min (bands at 14 k-points) and 6.5 min (bands at 36 k-points) on 16 vCPUs (AMD EPYC).", "The learned potential PET-OMat, relaxations of the shaken end members, with the choice of their supercell (88 atoms): 84 s on 4 vCPUs (Intel Xeon).", "icet and the learned potential PET-OMat, search for a special quasirandom structure, and its relaxation to start DFT from (88 atoms): 69 s on 4 vCPUs (AMD EPYC).", "HSE06 single point with band energies (88 atoms, 8 k-points, bands at 1 k-point, spin-polarised): 3.5 min on 32 vCPUs (AMD EPYC).", "Together these used 8.0 vCPU-hours.", "Its runs, timed or not, include those on its pure end members."]}}